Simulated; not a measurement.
{"formula": "Cs3Ac3PuO8", "space_group": "R-3m", "property": "refractive index and optical absorption", "method": {"name": "r²SCAN by independent particles, moved to HSE06's gap, without excitons, local fields, phonons or spin–orbit coupling", "program": "dft", "known_error": "We have no test on magnets, and in our tests on 54 other crystals with direct gaps over 1.2 eV, it missed the refractive index measured below the gap by 3% on average."}, "notes": ["Spin–orbit coupling, which is left out, splits a partly filled f shell, and may change the gap and this spectrum markedly.", "The onsets share the error of HSE06's gap. We have no test on such magnets, and in our tests on four magnetic dioxides of actinides HSE06 missed the measured gap by 0.3 eV on average.", "The remaining notes are on the crystal's structure and ground state.", "A partly filled 5f shell has several states in r²SCAN, and a calculation can end in one that is up to 0.1 eV per atom above the lowest, with another gap and another ranking of the magnetic orders.", "r²SCAN puts the filled 5f levels of plutonium too high and the empty ones too low, so the real gap may be much wider than r²SCAN's, as it was by 1.5 to 2 eV in our tests of three dioxides.", "r²SCAN can choose the wrong magnetic order, or give one to a crystal that really has none."], "caution": "Some of these results are doubtful; see the notes after them.", "structure": {"cell": {"a": 7.614, "c": 20.942}, "sites": [["Cs", "9d", 0.5, 0, 0.5], ["Ac", "9e", 0.5, 0, 0], ["Pu", "3a", 0, 0, 0], ["O", "6c", 0, 0, 0.2761], ["O", "18h", 0.1508, 0.8492, 0.0531]], "relaxed_in": "r²SCAN", "starting_structure": "a calculated one from the Alexandria database"}, "values": {"refractive_index_at_long_wavelengths": 1.8, "electronic_permittivity": 3.26, "refractive_index_at_589_nm": 1.83, "refractive_index_at_589_nm_by_polarisation": {"across c": 1.86, "along c": 1.77}, "birefringence_at_long_wavelengths": 0.085, "birefringence_at_589_nm": 0.094, "abbe_number": 39, "onset_of_direct_absorption_at_1_per_μm_eV": 3.5, "onset_above_band_gap_eV": 0.31, "onset_of_direct_absorption_at_10_per_μm_eV": 5.8, "direct_absorption_at_589_nm_per_μm": 0, "efficiency_of_an_ideal_solar_cell_0.5_μm_thick_by_direct_absorption_percent": 0.7}, "ground_state": {"method": "r²SCAN", "program": "dft", "energy_above_hull_meV_per_atom": 29, "magnetic_order": "antiferromagnetic"}, "notes_on_the_results": {"notes": ["Every transition is moved up by 1.93 eV, which makes the least direct gap 3.24 eV, as in HSE06. The band gap in HSE06 is 3.19 eV, and without phonons nothing is absorbed between the two.", "The transition across r²SCAN's least direct gap is forbidden or nearly so: its Kane energy 2|p|²/m is under 0.01 eV. No transition at that point up to 3.0 eV higher has a mean Kane energy of 1 eV.", "Some polarisation reaches 1 per μm at 3.49 eV, and at 4.85 eV all of them do, a spread of 1.36 eV. By axis, it is first reached at 3.50 eV across c and 4.82 eV along c. In between, the strongest absorption falls back to 0.15 per μm, at 3.64 eV.", "Up to 10 eV, the mean ε₂, smoothed by 0.1 eV, has a peak of 2.8 at 8.3 eV.", "Sunlight (AM1.5G) offers 1.1 mA/cm² above the band gap of 3.19 eV, of which a film 500 nm thick on a mirror, with no reflection at its front, absorbs 0.3. With only the radiative loss of a perfect absorber with that gap, a film's efficiency would be 0.7%. That is as uncertain as the absorption near the edge.", "The shift exceeds the gap that it corrects, so the strength of the absorption near the edge is uncertain. Where that absorption is strong, the index is uncertain too, even at long wavelengths. In a magnet one shift for all transitions is crude, and those within an ion's own shell, which colour many such crystals, are missing. Its magnetic order, with its orbitals, has less symmetry than the given structure, and so adds to any difference between polarisations. Domains, or warmth, would average that part out. With Pu, spin–orbit coupling could lower the edge by anything from almost nothing to about 1.2 eV, and no value from this spectrum is corrected for that. If p, d or f levels of Pu form a band edge, spin–orbit coupling mixes them, which can brighten a weak or forbidden transition, though not one that parity forbids, and can shrink the spread between polarisations. r²SCAN misplaces the f levels of Pu, so the transitions from or to them are unreliable.", "The order of its spins splits polarisations that the given structure makes alike, so the spread of the onsets is unsure, and the birefringence may owe something to that order.", "The remaining notes are on the crystal's structure and ground state.", "The ground state's moments on plutonium are the spins alone, without the orbital moments that spin–orbit coupling brings. The real moments on plutonium, and their order, may be quite different, or they may vanish.", "In its magnetic order, a distortion shifts atoms by up to 0.01 Å, which is averaged out in the structure that is given."]}, "run_times": {"this_property": ["HSE06 single point with band energies, 2 runs (30 atoms, 9 k-points, bands at 2 k-points, spin-polarised): 20 to 26 min each on 32 vCPUs (Intel Xeon).", "PBEsol+U single point, 2 runs (30 atoms, 4 k-points, spin-polarised): 35 s to 2.2 min each on 4 vCPUs (Intel Xeon).", "PBEsol+U search for the lowest filling of the orbitals (30 atoms, 4 k-points, spin-polarised, light settings): 4.5 min on 4 vCPUs (Intel Xeon).", "r²SCAN single point with independent-particle optics, 2 runs (30 atoms, 64 k-points, spin-polarised): 3.4 min (1 k-point for the optics, 140 empty bands) and 76 min (225 empty bands, k·p interpolation between the k-points) on 16 vCPUs (Intel Xeon).", "Together these used 46 vCPU-hours."]}}